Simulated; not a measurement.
{"formula": "Ca2MnIr3Ge4", "space_group": "P-4m2", "property": "orbital make-up of the electronic states", "method": {"name": "r²SCAN, with Löwdin's projections of the states", "program": "our DFT code", "known_error": "In our tests on 61 crystals, our DFT code and VASP agreed within 0.05 eV on a centre and 1 point on a share nine times in ten, but another choice of orbitals often changes a share by 10 to 60% of itself, and typically moves a centre by 0.1 eV, or by 0.3 for an early metal's d and 0.7 for a metal's p."}, "notes": ["Our DFT code projects the states on free atoms' orbitals, made orthogonal by Löwdin's method, and our own script averages over energy, so counts and shares are approximate.", "A shell's centre is the mean energy of the middle 80% of its filled states, over all its element's atoms, and its marks are the means around their 10% and 90% points. Its count includes its share of the bonds, so a formally empty shell has one too.", "Energies are from the Fermi level, and states are counted down to −12 eV, or −17 for Ge 4s and Ge 4p. A shell may have gaps between its marks, so its centre is a mean and needn't be a level. Weight in a distant band can pull a mark far out, and the centre too.", "Densities of states are of both spins, and are converged to about 5%, except beside narrow peaks and in dips. Those at the Fermi level are averaged over about 0.1 eV, so beside a steep edge they take in its tail.", "The rest of the states lies in shells that aren't named, such as most elements' outer s, or in no orbital, as between the atoms. Most metals' empty p shells aren't projected on, so their neighbours' counts and shares take in part of that weight.", "The empty d shell of Ca is projected on for the shares, and not for the counts.", "The d shell of Ca is wide enough to take in part of the neighbours' states, so its weight at the Fermi level can be too high.", "These states are calculated without spin–orbit coupling, which would split Ir 5d.", "The remaining notes are on the crystal's structure and ground state.", "r²SCAN can give a metal moments that are too large, or that the real one lacks, and can choose the wrong order."], "caution": "The crystal's structure or ground state is in some doubt; see the notes after the results.", "structure": {"cell": {"a": 4.148, "c": 10.54}, "sites": [["Ca", "2g", 0, 0.5, 0.2518], ["Mn", "1a", 0, 0, 0], ["Ir", "1b", 0.5, 0.5, 0], ["Ir", "2g", 0, 0.5, 0.6273], ["Ge", "1c", 0.5, 0.5, 0.5], ["Ge", "1d", 0, 0, 0.5], ["Ge", "2g", 0, 0.5, 0.8624]], "relaxed_in": "r²SCAN", "starting_structure": "a calculated one from the Alexandria database"}, "values": {"filled_shells": {"Mn 3d": {"electrons_per_atom": 5.6, "centre_eV": -3.07, "lower_mark_eV": -4.6, "upper_mark_eV": -1.1}, "Ir 5d": {"electrons_per_atom": 8.2, "centre_eV": -3.03, "lower_mark_eV": -5.3, "upper_mark_eV": -1.2}, "Ge 4s": {"electrons_per_atom": 1.5, "centre_eV": -9.37, "lower_mark_eV": -11.3, "upper_mark_eV": -4.1}, "Ge 4p": {"electrons_per_atom": 3.1, "centre_eV": -3.78, "lower_mark_eV": -6.6, "upper_mark_eV": -0.8}}, "states_at_the_fermi_level_per_eV_per_atom": 0.55, "mean_states_per_eV_per_atom_in_ranges_from_the_fermi_level": {"−1.5 to 0 eV": 0.49, "−0.3 to 0 eV": 0.5, "0 to 0.3 eV": 0.54, "0 to 1.5 eV": 0.46}, "shares_at_the_fermi_level_percent": {"Ir 5d": 33, "Ge 4p": 31, "Ca 3d": 14, "Mn 3d": 12, "Ge 4s": 3, "the rest": 7}, "states_at_the_fermi_level_per_eV_per_atom_of_its_element": {"Ca 3d": 0.37, "Mn 3d": 0.68, "Ir 5d": 0.61, "Ge 4s": 0.037, "Ge 4p": 0.42}}, "ground_state": {"method": "r²SCAN", "program": "our DFT code", "energy_above_hull_meV_per_atom": 71, "magnetic_order": "antiferromagnetic"}, "notes_on_the_results": {"notes": ["Within 1.5 eV of the Fermi level the density of states, per eV and atom and averaged over about 0.1 eV, is highest (0.57) at +0.05 eV. Within 1.5 eV of the Fermi level it is lowest (0.36) at +0.90 eV.", "The remaining notes are on the crystal's structure and ground state.", "In its magnetic order, a distortion shifts atoms by up to 0.01 Å, which is averaged out in the structure that is given."]}, "run_times": {"this_property": ["Our DFT code, r²SCAN single point with density of states, 2 runs (20 atoms, 180 k-points, 896-point k-mesh for the density of states, spin-polarised): 3.3 to 3.8 min each on 16 vCPUs (AMD EPYC).", "Of these, the runs added for the analysis of the shells (methods run: r²SCAN) used 61 vCPU-minutes.", "Of these, the runs added for the analysis of the Fermi level (methods run: r²SCAN) used 53 vCPU-minutes.", "A calculation may also rest on runs that weren't added for it."]}}